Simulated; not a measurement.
{"step": "CNC(CH3)(O)NC* → CH3C(O)NC* + CN*", "face": "Ni(111)", "about": "Part of a network of reactions for the thermal atomic layer deposition of Ni on itself. The slab was cut from the crystal at rev-vdW-DF2's lattice (a = 3.497 Å), and is 6.1 Å thick, with its lowest 50% of atoms held. It's a magnet in rev-vdW-DF2, with up to 0.7 μB on an atom, and the learned potentials that proposed its structures take no spin. In rev-vdW-DF2's tests of this slab with Cl, CO and an adatom, a finer k-mesh than the energies' moved an energy of adsorption by up to 0.01 eV (0.8%), a wider cell (where the site was the same) by 0.007 eV (0.4%), and more held layers by 0.01 eV (0.6%), where the percentages are of those energies' mean size. r²SCAN+rVV10 makes the clean slab a stronger magnet than rev-vdW-DF2 does (0.81 μB an atom against 0.65), and can stand apart on it: counted from CH₄ and H₂, it puts a C atom 0.48 eV higher, against at most 0.13 on the pure metals without spin.", "method": "Plane-wave PAW DFT in our DFT code. rev-vdW-DF2 made the structures and vibrations, from starts that learned potentials proposed, and r²SCAN+rVV10, optB88-vdW and RPBE are single points on those structures. optB88-vdW is close kin to rev-vdW-DF2, so their agreement shows little, and RPBE has no dispersion, so it binds large fragments too weakly. A star marks what is adsorbed. Each fragment is alone in its cell on a clean face, where a film that grows is crowded and rough. Energies are electronic, with no zero-point energy unless they say so. The slab is Ni64, with its lowest 32 atoms held, in a cell of 0.85 nm² by 25 Å, with a dipole correction. Its k-mesh is 2×2 shifted for structures and 3×3 shifted for energies, which are extrapolated from a Gaussian smearing of 0.2 eV. Each energy had a search for lower electronic states. rev-vdW-DF2's also tested for a magnet, and the other methods have spin only where it found one. Wavenumbers are with the slab held still, so by the reduced mass the stretch of a bond to one of its atoms is too low, by up to about half where that atom is much the lighter. Reactants and products are each at their lowest found, and apart, from runs that aren't among those timed here. Atoms count as bonded within 1.22 times the sum of their covalent radii plus 0.1 Å, and hollows of different stacking aren't told apart.", "search": "The learned potential PET-MAD began 18 scans and 40 guesses with the bonds half made, and refined the lowest, which it also tried at 24 other places. Another learned potential climbed from 32 copies of the lowest tops. DFT tried 3 of the lowest paths, and a lower one may exist. Moves between sites and conformers are taken to be faster than the step. One calculator jumped between all these structures, which is the likely cause of any warning on its trajectory's energy.", "known_errors": ["Against 15 barriers of small molecules on Ru, Rh, Ir and NiAl, derived from measurements (three are those of functionals that match molecular beams, one of them RPBE), the mean absolute error was 0.41 eV (46% of the mean size) in rev-vdW-DF2, 0.50 (55%) in r²SCAN+rVV10, 0.35 (39%) in optB88-vdW and 0.16 (18%) in RPBE. On average rev-vdW-DF2 put the 7 from the gas 0.56 eV (77%) too low, the 5 splittings on the surface 0.29 eV (31%) too low and the 3 recombinations 0.28 eV (22%) too high. In rev-vdW-DF2, 29 differences between them of over 0.2 eV (0.87 on average) were 58% off, and 86% had the right sign. So rev-vdW-DF2 missed our pass mark (0.2 eV and 25%, with differences under 50% off and 85% right in sign). RPBE met it. Trends between faces are barely tested. No measured case had a halogen, a precursor or a large ligand, or was on Mo or a silicide.", "A random 162 steps were searched again on PET-MAD alone, about three times as hard and from another seed. In rev-vdW-DF2 its top was over 0.1 eV lower (about 14% of a typical barrier) in 24, and that much higher in 11. Only 10 of the lower ones were converged saddles that lead to the products, and those were at most 0.5 eV lower.", "As a test of the program alone, VASP made r²SCAN+rVV10 single points on the same structures for 1099 steps of smaller fragments without spin. Its barriers differed from our DFT code's by a mean 0.004 eV (0.6% of their mean size), and by at most 0.03."], "outcome": "The top is a saddle that was converged on DFT's forces, with a negative curvature along its mode. DFT relaxations from its two sides gave the structures before and after it. Those could stop at 0.05 eV/Å, so either may be a shelf and no true minimum.", "top_above_the_reactants_eV": {"rev-vdW-DF2": 0.03, "r²SCAN+rVV10": 0.02, "optB88-vdW": 0.01, "RPBE": 0.0, "range": "0.03 eV, of values near zero (0.02 eV without RPBE)"}, "reaction_energy_eV": {"rev-vdW-DF2": -0.75, "r²SCAN+rVV10": -0.91, "optB88-vdW": -0.74, "RPBE": -0.84, "range": "0.17 eV, 21% of their mean size (0.17 eV without RPBE)", "signs": "agree"}, "rates": {"about": "By transition-state theory, at kT/h over the highest in free energy of the top and the two sides, with no tunnelling, diffusion or count of equivalent paths. Where two fragments meet, a constant is per site, and is to be multiplied by both coverages. The adsorbate's atoms vibrate harmonically on a rigid slab, with imaginary modes and those under 50 cm⁻¹ raised to that, which understates the entropy of what is loosely bound.", "°C": [200, 300, 400], "forward": {"rev-vdW-DF2_zero_point_change_to_the_top_eV": -0.02, "rev-vdW-DF2_prefactor_over_the_top_at_300_°C_per_s": "9.3e+12", "log10_rate_constant_per_s": {"rev-vdW-DF2": [12.8, 12.9, 12.9], "r²SCAN+rVV10": [12.9, 13.0, 13.0], "optB88-vdW": [13.0, 13.0, 13.1], "RPBE": [13.0, 13.1, 13.1], "range": [0.2, 0.2, 0.2], "range_without_RPBE": [0.2, 0.1, 0.2]}}, "backward": {"rev-vdW-DF2_zero_point_change_to_the_top_eV": -0.01, "rev-vdW-DF2_prefactor_over_the_top_at_300_°C_per_s": "8.7e+11", "log10_rate_constant_per_s": {"rev-vdW-DF2": [3.7, 5.2, 6.2], "r²SCAN+rVV10": [2.1, 3.8, 5.0], "optB88-vdW": [4.0, 5.4, 6.4], "RPBE": [3.0, 4.6, 5.7], "range": [1.9, 1.6, 1.4], "range_without_RPBE": [1.9, 1.6, 1.4]}}}, "in_rev-vdW-DF2": {"apart": {"CNC(CH3)(O)NC*": "C to 3 Ni (×2); O to 1 Ni", "CN*": "C to 3 Ni; N to 3 Ni", "CH3C(O)NC*": "C to 3 Ni; O to 1 Ni"}, "along_the_path": {"before": {"eV_against_the_top_on_the_structures_mesh": -0.04, "parting_C3–N9_Å": 1.53, "bonded": "C to 3 Ni (×2); O to 1 Ni"}, "top": {"eV_against_the_top_on_the_structures_mesh": 0.0, "parting_C3–N9_Å": 1.74, "bonded": "C to 3 Ni (×2); O to 1 Ni"}, "after": {"eV_against_the_top_on_the_structures_mesh": -0.64, "parting_C3–N9_Å": 2.92, "bonded": "C to 3 Ni (×2); O to 1 Ni"}}, "at_the_top": {"bonds_to_the_slab_Å": {"C1–Ni(s)": [1.87, 1.96, 1.96], "O8–Ni(s)": [1.9], "C10–Ni(s)": [1.87, 2.02, 2.04]}, "own_bonds_Å": {"C1–N2": 1.24, "N2–C3": 1.47, "C3–C4": 1.51, "C3–O8": 1.31, "C3–N9": 1.74, "N9–C10": 1.22}, "bader_charge_e": -1.15, "bader_charges_e": {"C1": 0.39, "N2": -1.13, "C3": 1.16, "C4": 0.06, "O8": -1.08, "N9": -1.07, "C10": 0.43}, "work_function_eV": {"clean": 5.33, "with_it": 5.31}, "d_band_centre_of_the_bonded_atoms_when_clean_eV": -1.46, "moment_of_the_cell_μB": {"clean": 41.45, "with_it": 39.63}, "largest_move_of_a_slab_atom_Å": 0.17, "wavenumbers_cm-1": "332i 117 130 142 190 212 238 264 291 312 317 362 411 472 508 516 595 722 935 1013 1073 1263 1357 1425 1427 1620 1738 2973 3049 3069", "structure_Å": "C1 0.00 0.00 1.32; N2 0.05 -0.48 2.47; C3 -0.45 -1.81 2.82; C4 -0.38 -2.07 4.30; H5 0.68 -2.13 4.59; H6 -0.86 -1.25 4.85; H7 -0.88 -3.02 4.53; O8 -0.02 -2.79 2.06; N9 -2.16 -1.66 2.51; C10 -2.53 -1.38 1.39; Ni(s) -1.25 -0.67 -0.04; Ni(s) 1.28 -0.69 0.01; Ni(s) 0.01 1.44 0.12; Ni(s) 0.04 -2.87 0.16; Ni(s) -2.49 -2.87 0.03; Ni(s) -3.70 -0.70 0.10"}}, "run_times": ["a search for a fragment's poses with the learned potential PET-MAD (74 atoms): 1,114 s on 16 vCPUs (Intel Xeon).", "a search for a step's saddles with the learned potential PET-MAD (74 atoms): 570 s on 16 vCPUs (Intel Xeon).", "rev-vdW-DF2 search for a saddle and its ends in our DFT code, with the learned potential PET-MAD choosing the steps (74 atoms): 1,444 s on 16 vCPUs (AMD EPYC).", "rev-vdW-DF2 relaxation of a slab in our DFT code (64 atoms): 78 s on 16 vCPUs (AMD EPYC).", "rev-vdW-DF2 single point on a slab in our DFT code, with a search for lower electronic states, 3 runs (64 to 74 atoms): 123 to 355 s each on 16 vCPUs (AMD EPYC, Intel Xeon).", "r²SCAN+rVV10 single point on a slab in our DFT code, with a search for lower electronic states, 2 runs (64 to 74 atoms): 859 to 1,529 s each on 16 vCPUs (AMD EPYC, Intel Xeon).", "optB88-vdW single point on a slab in our DFT code, with a search for lower electronic states, 2 runs (64 to 74 atoms): 217 to 463 s each on 16 vCPUs (AMD EPYC, Intel Xeon).", "RPBE single point on a slab in our DFT code, with a search for lower electronic states, 2 runs (64 to 74 atoms): 187 to 800 s each on 16 vCPUs (Intel Xeon).", "searches for saddles and their ends with a learned potential, and not DFT (74 atoms): 22 s on one shared H100.", "rev-vdW-DF2 force constants of an adsorbate by finite differences in our DFT code, 2 runs (74 atoms): 642 to 1,202 s each on 16 vCPUs (AMD EPYC, Intel Xeon)."]}